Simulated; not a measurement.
{"formula": "Cs4CaMn3F12", "space_group": "Im-3m", "property": "a calculation that gave no result", "of": {"calculation": "magnetocrystalline anisotropy", "settings": {"functional": "r2SCAN", "self-consistent": false}}, "method": {"name": "magnetocrystalline anisotropy, for the crystal as relaxed in r²SCAN+U (U = 1.7 eV on Mn)", "program": "dft"}, "notes": ["The remaining notes are on the crystal's structure and ground state.", "In our tests on five chlorides and bromides, the gap in r²SCAN with a U was up to 1.5 eV too narrow. We have tested no fluoride, whose gap may be several eV too narrow.", "r²SCAN+U can choose the wrong magnetic order, or give one to a crystal that really has none."], "structure": {"cell": {"a": 8.755}, "sites": [["Cs", "8c", 0.25, 0.25, 0.25], ["Ca", "2a", 0, 0, 0], ["Mn", "6b", 0, 0.5, 0.5], ["F", "12d", 0.25, 0, 0.5], ["F", "12e", 0.2582, 0, 0]], "relaxed_in": "r²SCAN+U (U = 1.7 eV on Mn)", "starting_structure": "a calculated one from the Alexandria database"}, "ground_state": {"method": "r²SCAN+U", "program": "dft", "energy_above_hull_meV_per_atom": 2, "magnetic_order": "antiferromagnetic"}, "notes_on_the_results": {"notes": ["It gave no orbital moments. Spin–orbit coupling is added to the collinear state by second variation. In r²SCAN the spin moments within atomic spheres are Mn ±4.24, F2 ±0.03 μB. This calculation leaves out the U, so its moments and gap differ from the ground state's. Without spin–orbit coupling, and on a rough k-mesh, the gap is about 4.3 eV. The crystal and its order are cubic, so to second order in the coupling no direction is favoured. The fourth-order constant that is left isn't calculated. Orbital moments within atomic spheres are all under 0.002 μB. The finest k-mesh has 27 points, with 351 empty bands and a smearing of 0.05 eV."]}, "run_times": {"this_calculation": ["r²SCAN single point with force-theorem magnetic anisotropy (40 atoms, 3×3×3 k-mesh, spin-polarised): 55 s on 16 vCPUs (Intel Xeon)."]}}